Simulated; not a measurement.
{"property": "how strain changes a hop's barrier", "host": "bixbyite Y2O3", "formula": "Y2O3", "defect": "Mg on a site of Y paired with a vacancy of Y", "symbol": "Mg_Y–v_Y", "method": "Plane-wave PAW DFT, in a supercell of 160 sites with one k-point away from Γ, Gaussian smearing of 0.01 eV and no symmetry, at 0 K and without vibrations, dispersion or spin–orbit coupling. The starts are the lowest form and the highest saddle of the lowest path for long-range travel that a search with elastic bands had found in r²SCAN, without strain and with an older build. That path keeps the vacancy within 5.2 Å of the guest. r²SCAN relaxed the atoms to 0.005 eV/Å without strain, and to 0.01 at each strain of the series. The saddle, to twice those forces, came from a minimum-mode search that tested its curvature and order once but not its ends, and was mostly followed by relaxations across that mode and our own Newton steps along it. HSE06 and PBEsol each moved the atoms again, without strain. Each method has its own lattice and elastic constants, and its cutoff's middle is 570 eV in r²SCAN, 510 eV in HSE06 and 510 eV in PBEsol. Each relaxed cell was searched for lower electronic states. A strained one starts from the unstrained structure and magnetic order, so another form may come lower under strain. Dipoles come from the stress less the perfect supercell's, averaged over the defect's own symmetry. Charged formation energies have Kumagai and Oba's correction, with r²SCAN's static permittivity and its slope in the strain. Their dipoles take the band edge's own slope, in place of the program's estimated offset. A barrier is a plain difference of energies.", "known_error": "This kind missed its check against measurements. The main methods missed five measured migration volumes, all small, by 93% of their mean size on average. Only one was in a host with a gap, germanium, where r²SCAN has the right sign but over twice the size. No saddle's anisotropy was checked. A migration volume can depend on the supercell's size, mostly in oxides and Ge. In r²SCAN a larger supercell changed 13 of 77 migration volumes by over 10% and 0.5 Å³, with a median of 19% among those. Ten of them were among the 32 in oxides, and two among the five in Ge.", "definitions": "Strain and stress are positive in tension. The conventional cell's a lies along x and its b in the plane of x and y, and tensors are listed as xx, yy, zz, yz, xz and xy. The elastic dipole is minus the formation energy's slope in the strain, with the atoms' chemical potentials fixed. The relaxation volume is that energy's slope in the pressure, where 1 Å³ is 6.24 meV/GPa. It's the crystal's change of volume at a fixed number of sites. An atom's listed neighbours are only its nearest, and may leave out bonds that are over about a tenth longer. So these volumes and the series leave out the new site that a vacancy's atom may take elsewhere, which its formation volume and enthalpy would include. A charged defect's values depend on where its electrons go, and have the Fermi level tied to the valence band's top unless they name the conduction band. Where a strain splits either edge, dipoles and slopes take its mean. The barrier is the saddle's energy over the lowest form's, which needn't lie beside it, and leaves out the defect's formation. The migration dipole is the saddle's less the mean over the lowest form's orientations, and a positive migration volume means that pressure raises the barrier. Under biaxial strain the crystal is a film on the named plane with a free face, and under uniaxial stress a bar along the named direction with free sides, both by linear elasticity. Planes or directions that are alike in r²SCAN are listed apart where another method tells them apart. They may be alike only by chance. Otherwise that method's state has less symmetry, or a slight distortion was averaged away in r²SCAN, and then which of them is singled out is arbitrary. Slopes are for the printed orientation under each equivalent plane or direction. The series takes at each sign the one that lowers the energy most, as if the defect could turn, and does so for the form and the saddle separately, so it gives the easiest copy of this hop, which needn't be enough for long-range travel. The barrier's slopes hold only while a strain splits the lowest form's orientations by less than kT.", "notes": ["The guest and the vacancy have formal charges of one sign, so the pair may not stay together.", "Another saddle on the path lay within 0.15 eV of this one, and could become the highest under strain.", "Another path's top lay within 0.15 eV of this saddle, and could come lower under strain.", "This charge needn't be the stable one at a given Fermi level.", "The series changes the barrier by more than the margin at which the search met another form. No such rival was strained, so at the larger strains this needn't be the barrier to travel.", "In r²SCAN the correction for the charge's images gives +5 Å³ of the relaxation volume of the lowest form, which is less sure for that.", "In r²SCAN the correction for the charge's images gives +5 Å³ of the relaxation volume of the saddle, which is less sure for that."], "host_crystal": {"space_group": "Ia-3", "a_b_c_Å": {"r²SCAN": [10.609, 10.609, 10.609], "HSE06": [10.587, 10.587, 10.587], "PBEsol": [10.544, 10.544, 10.544]}, "volume_per_atom_Å3": {"r²SCAN": 14.93, "HSE06": 14.83, "PBEsol": 14.65}, "bulk_modulus_GPa": {"r²SCAN": 149, "HSE06": 149, "PBEsol": 149}, "elastic_constants_in_r²SCAN_GPa": {"C11": 223, "C12": 112, "C44": 75}, "band_gap_eV": {"r²SCAN": 4.67, "HSE06": 5.69, "PBEsol": 4.12}, "gap_under_pressure_meV_per_GPa": {"r²SCAN": 27.2, "HSE06": 28.9, "PBEsol": 25.6}}, "lowest_form": {"charge": -4, "net_spin_μB": 0, "structure_in_r²SCAN": {"point_group_within_0.1_Å": "1", "in_words": "One Mg has 5 O at 1.99 to 2.36 Å, and lies on a site of Y, which in the perfect crystal has 6 neighbours at a mean 2.28 Å. A site of Y, which in the perfect crystal has 6 neighbours at a mean 2.28 Å, is empty, with 6 O at 2.59 to 2.78 Å from its middle. The host's other largest moves are O by 0.50 Å, O by 0.37 Å, O by 0.35 Å and O by 0.35 Å.", "nearest_atoms_Å": ["Mg 1.37 0.00 1.47", "O 0.48 1.25 0.20", "O 2.44 -1.04 -0.03", "O 2.88 1.37 2.35", "O -0.26 -1.36 2.33", "O 2.59 -1.50 2.81", "O -0.12 1.52 -3.15", "O -2.88 1.71 -0.20", "O 0.16 -1.72 -2.73", "O -2.64 -1.53 0.24", "O -3.10 -1.27 -3.01"]}, "Bader_charges_and_volumes_in_r²SCAN": "Mg +1.76 e and 5.4 Å³; the perfect host's O -1.47 e and 16.2 Å³; the perfect host's Y +2.21 e and 12.9 Å³", "elastic_dipole_eV": {"r²SCAN": [9.0, 8.8, 9.8, -2.8, 4.3, -2.5], "HSE06": [10.1, 9.8, 10.8, -2.7, 4.1, -2.4], "PBEsol": [9.2, 9.1, 9.9, -2.8, 4.1, -2.3]}, "relaxation_volume_Å3": {"r²SCAN": 9.9, "HSE06": 11.0, "PBEsol": 10.1}, "relaxation_volume_with_the_Fermi_level_at_the_conduction_band_Å3": {"r²SCAN": -7.5, "HSE06": -7.5, "PBEsol": -6.2}}, "saddle": {"charge": -4, "net_spin_μB": 0, "structure_in_r²SCAN": {"point_group_within_0.1_Å": "1", "in_words": "One Mg has 5 O at 2.10 to 2.18 Å, and lies 0.25 Å from a site of Y, which in the perfect crystal has 6 neighbours at a mean 2.28 Å. One Y lies between the sites, with 1 O at 2.01 Å, 2 O at 2.23 to 2.30 Å and 1 O at 2.77 Å. A site of Y, which in the perfect crystal has 6 neighbours at a mean 2.28 Å, is empty, with 1 O at 2.22 Å and 5 O at 2.38 to 2.61 Å from its middle. A site of Y, which in the perfect crystal has 6 neighbours at a mean 2.28 Å, is empty, with 3 O at 2.31 to 2.35 Å, 2 O at 2.59 to 2.63 Å and 1 O at 2.79 Å from its middle. The host's other largest moves are O by 0.47 Å, O by 0.41 Å, O by 0.34 Å and O by 0.33 Å.", "nearest_atoms_Å": ["Y 0.59 0.03 0.94", "Mg -0.94 0.78 -1.99", "O 0.14 -0.64 -0.89", "O 0.16 -0.09 -3.55", "O -2.71 -0.16 -1.31", "O 0.35 2.26 -1.09", "O -2.11 1.96 -3.40", "O 2.57 -0.49 1.99", "O 0.11 1.95 1.98", "O 0.43 -2.77 1.66", "O -1.99 0.01 1.95", "O 3.22 -0.26 -0.96", "O 3.15 2.58 1.74", "O -2.32 -3.56 -1.02", "O -2.75 -3.16 2.21", "O -2.44 2.63 -0.34"]}, "Bader_charges_and_volumes_in_r²SCAN": "Mg +1.76 e and 5.3 Å³; Y +2.18 e and 15.2 Å³", "elastic_dipole_eV": {"r²SCAN": [1.4, 1.4, 12.8, 3.1, -1.3, -2.3], "HSE06": [3.1, 3.4, 14.5, 2.7, -1.4, -2.4], "PBEsol": [1.6, 2.0, 12.8, 2.9, -1.2, -2.1]}, "relaxation_volume_Å3": {"r²SCAN": 5.6, "HSE06": 7.5, "PBEsol": 5.9}, "relaxation_volume_with_the_Fermi_level_at_the_conduction_band_Å3": {"r²SCAN": -11.8, "HSE06": -11.0, "PBEsol": -10.5}}, "hop": {"largest_moves_between_its_ends": "Y by (-1.3, -1.2, 0.7) Å", "barrier_eV": {"r²SCAN": 2.39, "HSE06": 2.47, "PBEsol": 2.31}, "migration_dipole_eV": {"r²SCAN": [-7.7, -7.7, 3.6, 3.1, -1.3, -2.3], "HSE06": [-7.0, -6.8, 4.3, 2.7, -1.4, -2.4], "PBEsol": [-7.7, -7.3, 3.5, 2.9, -1.2, -2.1]}, "migration_volume_Å3": {"r²SCAN": -4.2, "HSE06": -3.4, "PBEsol": -4.2}, "slopes_of_the_barrier": {"meV_per_%_of_biaxial_strain": {"(0 0 1)": {"r²SCAN": 191, "HSE06": 181, "PBEsol": 186}, "(0 1 0)": {"r²SCAN": -37, "HSE06": -39, "PBEsol": -33}, "(1 0 0)": {"r²SCAN": -37, "HSE06": -44, "PBEsol": -40}}, "meV_per_%_of_strain_under_uniaxial_stress": {"[1 1 0]": {"r²SCAN": 104, "HSE06": 101, "PBEsol": 100}, "[1 -1 0]": {"r²SCAN": 49, "HSE06": 44, "PBEsol": 49}, "[1 0 -1]": {"r²SCAN": -30, "HSE06": -32, "PBEsol": -27}, "[1 0 1]": {"r²SCAN": 0, "HSE06": 1, "PBEsol": 1}, "[0 1 -1]": {"r²SCAN": 22, "HSE06": 15, "PBEsol": 19}, "[0 1 1]": {"r²SCAN": -52, "HSE06": -51, "PBEsol": -51}}}, "classical_rates_with_an_assumed_prefactor_of_1e13_per_s": {"at_400_°C": {"log10_of_hops_per_s": {"r²SCAN": -4.9, "HSE06": -5.5, "PBEsol": -4.3}, "factor_at_1_GPa_of_pressure": {"r²SCAN": 1.6, "HSE06": 1.4, "PBEsol": 1.6}, "range_of_the_methods_in_decades": 1.2}}}, "agreement_of_the_methods": "Each of the defect's volumes and slopes has 3 methods. Of the 13 that aren't close to zero, they agree on every sign, and their range is a median 15% of the largest size.", "series_in_r²SCAN": {"hydrostatic_pressure": {"volume_change_%": [-1.5, 0.0, 1.5], "pressure_GPa": [2.31, 0.0, -2.16], "lowest_form": {"mean_distance_from_Mg_to_its_3_nearest_O_Å": [2.1, 2.112, 2.121], "mean_distance_from_an_empty_site_of_Y_to_its_neighbours_Å": [2.616, 2.646, 2.675]}, "saddle": {"mean_distance_from_Mg_to_its_5_nearest_O_Å": [2.113, 2.129, 2.144], "mean_distance_from_an_empty_site_of_Y_to_its_neighbours_less_any_that_has_left_its_site_Å": [2.449, 2.472, 2.495]}, "barrier_eV": [2.318, 2.387, 2.437]}, "biaxial_strain_on_(0 0 1)_unless_another_is_named": {"strain_%": [-2.0, -1.0, 0.0, 1.0, 2.0], "stress_GPa": [-4.7, -2.29, 0.0, 2.16, 4.2], "volume_change_per_unit_strain": 0.99, "lowest_form": {"plane": ["(0 0 1)", "(0 0 1)", null, "(0 1 0)", "(0 1 0)"], "mean_distance_from_Mg_to_its_3_nearest_O_Å": [2.101, 2.107, 2.112, 2.116, 2.117], "mean_distance_from_an_empty_site_of_Y_to_its_neighbours_Å": [2.61, 2.627, 2.646, 2.667, 2.688]}, "saddle": {"plane": ["(0 0 1)", "(0 0 1)", null, "(0 1 0)", "(0 1 0)"], "mean_distance_from_Mg_to_its_5_nearest_O_Å": [2.113, 2.121, 2.129, 2.139, 2.149], "mean_distance_from_an_empty_site_of_Y_to_its_neighbours_less_any_that_has_left_its_site_Å": [2.442, 2.455, 2.472, 2.492, 2.514]}, "barrier_eV": [1.975, 2.192, 2.387, 2.33, 2.222]}, "uniaxial_stress_along_[1 1 0]_unless_another_is_named": {"strain_%": [-1.0, 0.0, 1.0], "stress_GPa": [-1.81, 0.0, 1.76], "volume_change_per_unit_strain": 0.4, "lowest_form": {"direction": ["[1 0 -1]", null, "[1 0 1]"], "mean_distance_from_Mg_to_its_3_nearest_O_Å": [2.112, 2.112, 2.116], "mean_distance_from_an_empty_site_of_Y_to_its_neighbours_Å": [2.639, 2.646, 2.655]}, "saddle": {"direction": ["[1 1 0]", null, "[0 1 1]"], "mean_distance_from_Mg_to_its_5_nearest_O_Å": [2.125, 2.129, 2.132], "mean_distance_from_an_empty_site_of_Y_to_its_neighbours_less_any_that_has_left_its_site_Å": [2.465, 2.472, 2.476]}, "barrier_eV": [2.331, 2.387, 2.38]}}, "run_times": ["r²SCAN relaxation and search for lower states of the perfect supercell, in the DFT code (160 atoms): 117 s on 16 vCPUs (AMD EPYC).", "r²SCAN relaxation and search for lower states, in the DFT code (159 atoms): 250 s on 16 vCPUs (AMD EPYC 9755).", "r²SCAN relaxations and searches for lower states under strain of the perfect supercell, in the DFT code, 7 runs (160 atoms): 205 to 550 s each on 16 vCPUs (AMD EPYC).", "r²SCAN relaxations and searches for lower states under strain, in the DFT code (159 atoms): 1,920 s on 16 vCPUs (Intel Xeon 6975P-C).", "r²SCAN saddle search and search for lower states, in the DFT code (159 atoms): 814 s on 16 vCPUs (AMD EPYC 9755).", "r²SCAN saddle searches and searches for lower states under strain, in the DFT code (159 atoms): 4,760 s on 16 vCPUs (Intel Xeon Platinum 8175M).", "HSE06 relaxation and search for lower states of the perfect supercell, in the DFT code (160 atoms): 39 s on one H200.", "HSE06 relaxation and search for lower states, in the DFT code (159 atoms): 38 s on one H100.", "HSE06 saddle search and search for lower states, in the DFT code (159 atoms): 51 s on one H100.", "PBEsol relaxation and search for lower states of the perfect supercell, in the DFT code (160 atoms): 136 s on 8 vCPUs (AMD EPYC).", "PBEsol relaxation and search for lower states, in the DFT code (159 atoms): 235 s on 8 vCPUs (AMD EPYC 9755).", "PBEsol saddle search and search for lower states, in the DFT code (159 atoms): 193 s on 8 vCPUs (AMD EPYC 9755)."]}